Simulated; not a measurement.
{"formula": "MnNi2Al3", "space_group": "P4/mmm", "property": "surface energy and work function", "of": {"face": "(0 0 1)", "terminations": ["Al, with Ni at 1.47 Å, Al at 2.92 Å and Ni at 4.37 Å beneath it as cut", "Mn, with Al at 1.74 Å beneath it as cut"]}, "method": {"name": "r²SCAN on a slab", "program": "dft", "known_error": "In our r²SCAN tests on four faces of Fe and Ni, work functions were 0.25 to 1.0 eV too low, and Fe's mean surface energy matched measurement; other magnets' are untested."}, "notes": ["The slab was started in the crystal's magnetic order, and no other was tried at the face.", "The surface stress is rough: in our test on one face of a metal, it went from 0.8 to 1.9 N/m with the mesh and the thickness.", "The moments are sizes, for each element's outermost atoms, however deep those lie. Each is within a sphere whose radius is about 0.4 of its atom's shortest bond, so a change in that bond at the face changes the value by that alone.", "The cut breaks 49.9 Mn–Al (2.65 Å) bonds per nm², for the two new faces together.", "The slab's two sides differ, so its energy and stress are their means, and any pair of numbers is in the order of the terminations.", "The slab is bare and stoichiometric. A learned potential (PET-OMat) chose its cut and starting positions, from which r²SCAN relaxed it, with its middle held. A reconstruction may have been missed, and no other thickness was tried.", "The remaining notes are on the crystal's structure and ground state.", "r²SCAN can give a metal moments that are too large, or that the real one lacks, and can choose the wrong order."], "caution": "The crystal's structure or ground state is in some doubt; see the notes after the results.", "values": {"mean_surface_energy_J_per_m2": 1.98, "work_function_eV": [4.09, 3.56], "mean_tensile_surface_stress_averaged_over_directions_N_per_m": 0.2, "outer_atoms_move_out_from_slab_middle_A": [{"Al": -0.04}, {"Mn": -0.01}], "moment_within_spheres_of_topmost_atoms_μB": [{"Mn": 3.09}, {"Mn": 3.79}], "their_moment_within_spheres_in_the_crystal_μB": [{"Mn": 3.11}, {"Mn": 3.11}]}, "structure": {"cell": {"a": 2.83, "c": 9.317}, "sites": [["Mn", "1a", 0, 0, 0], ["Ni", "2g", 0, 0, 0.3445], ["Al", "1d", 0.5, 0.5, 0.5], ["Al", "2h", 0.5, 0.5, 0.1869]], "relaxed_in": "r²SCAN", "starting_structure": "a calculated one from the Alexandria database", "slab": {"atoms": 12, "thickness_A": 18.6, "surface_cell": {"a": 2.83, "b": 2.83, "gamma": 90.0}}}, "ground_state": {"method": "r²SCAN", "program": "dft", "energy_above_hull_meV_per_atom": 8, "magnetic_order": "ferromagnetic", "kind_of_order_is_decided_in_this_method": false}, "notes_on_the_results": {"notes": ["Another cut of this face gives 2.52 J/m², as the mean of its two sides.", "The remaining notes are on the crystal's structure and ground state.", "The magnetic order is undecided, since the lowest states are too close to rank with confidence."]}, "run_times": {"this_property": ["The learned potential PET-OMat, first guess at the structure, which DFT may not use (6 atoms): 8 s on 4 vCPUs (AMD EPYC).", "The learned potential PET-OMat, screening and relaxations of candidate slabs, 3 runs (at most 96 atoms): from 23 s (1 face) to 2.5 min (14 faces) on 16 vCPUs (AMD EPYC), summing to 3.9 min.", "r²SCAN relaxation in a fixed cell, 6 runs (spin-polarised, cell with vacuum): from 22 s (12 atoms, 169 k-points, 4 steps) to 4.3 min (48 atoms, 26 k-points, 5 steps) on 16 vCPUs (Intel Xeon), summing to 9.0 min.", "r²SCAN single point, 10 runs (spin-polarised): from 10 s (6 atoms, 2,760 k-points) to 2.0 min (48 atoms, 60 k-points, cell with vacuum) on 16 vCPUs, summing to 7.5 min.", "Together these used 5.4 vCPU-hours.", "These runs were for 6 cuts of its faces together."]}}